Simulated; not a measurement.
{"step": "Ru(CH2C(CH)CH2)(CO)3* → Ru(CO)3* + CH2C(CH)CH2*", "covered_by": "O*, 20 in the cell, or 12.6 a nm²", "face": "Ru(0001)", "about": "Part of a network of reactions for the thermal atomic layer deposition of Ru on itself. The slab was cut from the crystal at rev-vdW-DF2's lattice (a = 2.711, c = 4.276 Å), and is 6.4 Å thick, with its lowest 50% of atoms held. In rev-vdW-DF2's tests of this slab with Cl, CO and an adatom, a finer k-mesh than the energies' moved an energy of adsorption by up to 0.01 eV (0.5%), a wider cell (where the site was the same) by 0.01 eV (0.6%), and more held layers by 0.07 eV (3.3%), where the percentages are of those energies' mean size.", "method": "Plane-wave PAW DFT in our DFT code. rev-vdW-DF2 made the structures and vibrations, from starts that learned potentials proposed, and r²SCAN+rVV10, optB88-vdW and RPBE are single points on those structures. optB88-vdW is close kin to rev-vdW-DF2, so their agreement shows little. RPBE has no dispersion, so it binds large fragments too weakly, to the slab and to each other. A star marks what is adsorbed. Energies are electronic, with no zero-point energy unless they say so. PET-MAD ran with D3 dispersion. The slab is Ru100, with its lowest 50 atoms held, in a cell of 1.59 nm² by 25 Å, with a dipole correction. Its k-mesh is 2×2 shifted for structures and 3×3 shifted for energies, which are extrapolated from a Gaussian smearing of 0.2 eV. Each energy had a search for lower electronic states. rev-vdW-DF2's also tested for a magnet, and the other methods have spin only where it found one. In a bond or a structure the slab's atoms are marked (s) and the layer's (l), and z is from the slab's highest atom under the layer alone. Atoms count as bonded within 1.22 times the sum of their covalent radii plus 0.1 Å, and hollows of different stacking aren't told apart. Wavenumbers are with the slab held still, so by the reduced mass the stretch of a bond to one of its atoms is too low, by up to about half where that atom is much the lighter. The layer is held still too, so the stretch of a heavy atom's bond to one of its light atoms can be several times too low. The layer's copies are spectators, and whatever the equation names is added to them. Every structure has that same count, which stay whole on the slab but are arranged anew, and its energy is taken against the layer alone, as its own search arranged it, which needn't be the lowest way. What is added can squeeze the spectators into the rest of a small cell, which can cost more than on a wide face at this coverage. Only a metal atom that is added, bare or in a complex, may bond to spectators, and not if one of its ligands is their like. Any other bond to one counts as another species, and so as another step. Whether such a layer would form, or last at a process's temperature, isn't tested here. Each reactant and product is at its lowest found, in a cell of its own with the whole layer.", "the_layer_alone_in_rev-vdW-DF2": {"copies_by_their_bonds": {"O to 3 Ru": 20}}, "search": "The learned potential PET-MAD began 32 scans, tried tops in 64 further arrangements of the spectators, and refined the lowest. DFT tried 3 of its lowest paths, and a lower one may exist. Moves between sites, of the spectators too, are taken to be faster than the step.", "known_errors": ["Against 15 barriers of small molecules on Ru, Rh, Ir and NiAl, derived from measurements (three are those of functionals that match molecular beams, one of them RPBE), the mean absolute error was 0.41 eV (46% of the mean size) in rev-vdW-DF2, 0.50 (55%) in r²SCAN+rVV10, 0.35 (39%) in optB88-vdW and 0.16 (18%) in RPBE. On average rev-vdW-DF2 put the 7 from the gas 0.56 eV (77%) too low, the 5 splittings on the surface 0.29 eV (31%) too low and the 3 recombinations 0.28 eV (22%) too high. In rev-vdW-DF2, 29 differences between them of over 0.2 eV (0.87 on average) were 58% off, and 86% had the right sign. So rev-vdW-DF2 missed our pass mark (0.2 eV and 25%, with differences under 50% off and 85% right in sign). RPBE met it. Trends between faces are barely tested. No measured case had a halogen, a precursor or a large ligand, or was on Mo or a silicide.", "In all 26 whole reactions that were checked against tabulated enthalpies (of metal halides, carbonyls and RuO₄), all four methods put the way from the gaseous precursor to the film too far uphill, by a mean 1.6 to 1.9 eV a molecule (47% to 57% of the mean size). Their spread doesn't show this error, and how it's shared among the steps is unknown.", "That check is of clean faces. Among spectators only two values were checked, water's binding among O on Ru and CO's barrier to burning among O on Rh (with 0.44 of a layer, against the measured 0.5), and the mean absolute error was 0.18 eV (20% of the mean size) in rev-vdW-DF2, 0.33 (37%) in r²SCAN+rVV10, 0.18 (21%) in optB88-vdW and 0.27 (30%) in RPBE. These are too few for a pass.", "A lower arrangement may exist. A fragment that is no step's reactant has seldom had such a start.", "Of 161 random states and tops on covered faces, a search twice as long from another seed found one lower by over 0.1 eV for 29 (18%), by 1.12 eV at most, and only a higher one for 25. It found one for 1 of the 2 that had none.", "In 14 random cases with no spin in the narrower cells, VASP's r²SCAN+rVV10 gave the saddles' heights over their two ends within 0.008 eV of this program's on average (1.0% of their mean size), and 0.04 eV at worst."], "outcome": "The top is a saddle that was converged on DFT's forces, with a negative curvature along its mode. DFT relaxations from its two sides gave the structures before and after it. Those could stop at 0.05 eV/Å, so either may be a shelf and no true minimum.", "top_above_the_reactants_eV": {"covered": {"r²SCAN+rVV10": 1.22, "optB88-vdW": 1.11, "RPBE": 0.97}}, "top_above_the_products_eV": {"covered": {"r²SCAN+rVV10": 2.21, "optB88-vdW": 2.01, "RPBE": 1.92}}, "reaction_energy_eV": {"covered": {"rev-vdW-DF2": -0.85, "r²SCAN+rVV10": -0.99, "optB88-vdW": -0.9, "RPBE": -0.96, "range": "0.14 eV, 15% of their mean size (0.14 eV without RPBE)", "signs": "agree"}, "clean": {"rev-vdW-DF2": -0.03, "r²SCAN+rVV10": -0.03, "optB88-vdW": -0.05, "RPBE": -0.11}}, "rates": {"about": "By transition-state theory, at kT/h over the highest in free energy of the top and the two sides, with no tunnelling, diffusion or count of equivalent paths. Where two fragments meet, a constant is per site, and is to be multiplied by both coverages. The adsorbate's atoms vibrate harmonically on a rigid slab, with imaginary modes and those under 50 cm⁻¹ raised to that, which understates the entropy of what is loosely bound. They leave out the layer's own vibrations and the entropy of its arrangements.", "°C": [200, 300, 400], "forward": {"rev-vdW-DF2_zero_point_change_to_the_top_eV": -0.01, "rev-vdW-DF2_prefactor_over_the_top_at_300_°C_per_s": "3.8e+12", "log10_rate_constant_per_s": {"rev-vdW-DF2": [0.2, 2.4, 3.9], "r²SCAN+rVV10": [-0.3, 2.0, 3.6], "optB88-vdW": [0.8, 2.9, 4.4], "RPBE": [2.4, 4.2, 5.4], "range": [2.7, 2.2, 1.8], "range_without_RPBE": [1.1, 0.9, 0.8]}}, "backward": {"rev-vdW-DF2_zero_point_change_to_the_top_eV": -0.06, "rev-vdW-DF2_prefactor_over_the_top_at_300_°C_per_s": "1.6e+13", "log10_rate_constant_per_s": {"rev-vdW-DF2": [-7.8, -4.0, -1.4], "r²SCAN+rVV10": [-9.7, -5.7, -2.8], "optB88-vdW": [-7.6, -3.9, -1.3], "RPBE": [-6.7, -3.2, -0.7], "range": [3.0, 2.5, 2.1], "range_without_RPBE": [2.1, 1.8, 1.5]}}}, "in_rev-vdW-DF2": {"apart": {"Ru(CH2C(CH)CH2)(CO)3*": "Ru to 3 Ru; C to 1 Ru; C to 2 Ru", "Ru(CO)3*": "Ru to 1 Ru; Ru to a spectator's O (×3)", "CH2C(CH)CH2*": "C to 2 Ru; C to 1 Ru (×3)"}, "along_the_path": {"before": {"eV_against_the_top_on_the_structures_mesh": -0.38, "parting_Ru1–C2_Å": 2.34, "bonded": "Ru to 3 Ru; C to 2 Ru; C to 1 Ru"}, "top": {"eV_against_the_top_on_the_structures_mesh": 0.0, "parting_Ru1–C2_Å": 3.2, "bonded": "Ru to 1 Ru; C to 2 Ru; C to 1 Ru; Ru to a spectator's O"}, "after": {"eV_against_the_top_on_the_structures_mesh": -0.19, "parting_Ru1–C2_Å": 3.89, "bonded": "Ru to 2 Ru; C to 3 Ru; C to 1 Ru; Ru to a spectator's O"}}, "at_the_top": {"bonds_to_the_slab_Å": {"Ru1–Ru(s)": [2.68], "C2–Ru(s)": [2.11, 2.21], "C5–Ru(s)": [2.24]}, "own_bonds_Å": {"C2–C4": 1.46, "C4–C5": 1.47, "C4–C8": 1.35, "Ru1–C11": 1.88, "C11–O12": 1.15, "Ru1–C13": 1.89, "C13–O14": 1.15, "Ru1–C15": 1.89, "C15–O16": 1.15}, "bader_charge_e": 0.5, "bader_charges_e": {"Ru1": 0.88, "C2": -0.37, "C4": 0.03, "C5": -0.12, "C8": -0.04, "C11": 1.0, "O12": -1.07, "C13": 1.04, "O14": -1.05, "C15": 0.99, "O16": -1.07}, "work_function_eV": {"the_layer_alone": 6.58, "with_it": 5.48}, "wavenumbers_cm-1": "32i 51 58 61 73 98 100 113 116 147 155 213 250 308 330 350 382 386 423 433 453 488 496 528 541 558 622 639 737 826 884 893 965 1076 1090 1196 1282 1374 1412 1562 2003 2017 2072 2977 3010 3047 3082 3139", "to_the_nearest_spectators_Å": ["Ru1–O(l) 2.15", "H3–O(l) 2.17", "H6–O(l) 2.28"], "structure_Å": "Ru1 0.00 0.00 2.35; C2 -2.78 -1.40 1.61; H3 -3.08 -0.44 2.05; C4 -2.73 -2.45 2.63; C5 -2.11 -3.73 2.22; H6 -1.02 -3.69 2.21; H7 -2.45 -4.59 2.81; C8 -3.29 -2.26 3.85; H9 -3.32 -3.07 4.58; H10 -3.74 -1.31 4.13; C11 -1.21 0.53 3.70; O12 -1.94 0.89 4.51; C13 1.46 0.78 3.27; O14 2.31 1.23 3.89; C15 0.33 -1.64 3.24; O16 0.55 -2.55 3.91; Ru(s) -0.30 0.52 -0.26; Ru(s) -4.24 -1.92 0.04; Ru(s) -1.64 -1.81 -0.12; Ru(s) -2.87 -4.20 0.17; O(l) -0.30 1.85 1.31; O(l) -4.22 1.18 1.14; O(l) 0.98 -3.42 1.16"}}, "notes": ["Ru(CO)3* is bound differently on the clean face (Ru to 3 Ru; C to 3 Ru; C to 1 Ru (×2)), so the two faces' values are of unlike states.", "Some of the clean face's values are from a cell of another width.", "The clean face's top is no saddle."], "doubts": ["Some of these results are doubtful; see the notes after them."], "notes_on_the_results": {"doubts": ["Ru(CH2C(CH)CH2)(CO)3* on the clean face has a ligand that touches its Ru only by another atom than the usual C, which is 2.76 Å away.", "Ru(CO)3* on the clean face has a ligand that touches its Ru only by another atom than the usual C, which is 2.60 Å away."]}, "run_times": ["a search for a fragment's layers with the learned potential PET-MAD (137 atoms): 3,325 s on 16 vCPUs (AMD EPYC).", "anneals by molecular dynamics, and relaxations with a learned potential, and not DFT (120 atoms): 138 s on one shared H100.", "relaxations with a learned potential, and not DFT (120 atoms): 1 s on one shared H100.", "rev-vdW-DF2 relaxation of a slab in our DFT code, 4 runs (120 atoms): 88 to 175 s each on 16 vCPUs (AMD EPYC, Intel Xeon).", "rev-vdW-DF2 single point on a slab in our DFT code, with a search for lower electronic states, 3 runs (120 atoms): 51 to 1,595 s each on 16 vCPUs (AMD EPYC, Intel Xeon).", "a search for a fragment's poses with the learned potential PET-MAD (116 atoms): 616 s on 16 vCPUs (AMD EPYC).", "a search for a step's saddles with the learned potential PET-MAD, 2 runs (116 to 136 atoms): 2,115 to 4,276 s each on 16 vCPUs (AMD EPYC, Intel Xeon).", "a search for a fragment's poses among spectators with the learned potential PET-MAD (136 atoms): 435 s on 16 vCPUs (AMD EPYC).", "rev-vdW-DF2 search for a saddle and its ends in our DFT code, with the learned potential PET-MAD choosing the steps, 2 runs (136 atoms): 4,652 to 40,264 s each on 16 vCPUs (AMD EPYC, Intel Xeon).", "r²SCAN+rVV10 single point on a slab in our DFT code, with a search for lower electronic states, 2 runs (120 to 136 atoms): 359 to 1,432 s each on 16 vCPUs (AMD EPYC, Intel Xeon).", "optB88-vdW single point on a slab in our DFT code, with a search for lower electronic states, 2 runs (120 to 136 atoms): 126 to 269 s each on 16 vCPUs (AMD EPYC, Intel Xeon).", "RPBE single point on a slab in our DFT code, with a search for lower electronic states, 2 runs (120 to 136 atoms): 77 to 245 s each on 16 vCPUs (AMD EPYC, Intel Xeon).", "rev-vdW-DF2 relaxation of a held top in our DFT code, with the learned potential PET-MAD choosing the steps (136 atoms): 1,200 s on 16 vCPUs (Intel Xeon).", "a run of our DFT code that needed more memory (136 atoms): 1,041 s on 16 vCPUs (Intel Xeon).", "rev-vdW-DF2 single point on a slab in our DFT code, with a search for lower electronic states (136 atoms): 992 s on 32 vCPUs (Intel Xeon).", "rev-vdW-DF2 force constants of an adsorbate by finite differences in our DFT code, 3 runs (136 atoms): 1,795 to 2,458 s each on 16 vCPUs (AMD EPYC, Intel Xeon)."]}